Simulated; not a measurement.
{"formula": "CsTlB2I8", "space_group": "R-3", "property": "relaxed structure and formation energy", "method": {"name": "r²SCAN+rVV10", "program": "our DFT code"}, "notes": ["The values with spin–orbit coupling rest on a further run, with no atom moved. All the others leave it out. In our tests on six compounds, our DFT code and VASP differed by 0.01 eV per atom on average in the coupling's effect on the formation energy.", "The hull is built from a list of measured and predicted phases of these elements, in the same method. Most of those were relaxed by a learned potential and then loosely by DFT, which in a few left the potential's cell as it was.", "Without spin–orbit coupling, which lowers free atoms of Tl, Pb, Bi and Po, the cohesive energy is too high.", "A label such as I1 counts that element's sites, in the structure's order.", "Our list of phases has no other structure of this formula, so none was compared.", "Without spin–orbit coupling, the gap in r²SCAN+rVV10 of a halide of Tl or Pb is typically about 10% too narrow.", "With spin–orbit coupling a gap in r²SCAN+rVV10 is usually too narrow, so it needn't be nearer the real one than the gap without."], "structure": {"cell": {"a": 7.205, "c": 31.322}, "sites": [["Cs", "3a", 0, 0, 0], ["Tl", "3b", 0, 0, 0.5], ["B", "6c", 0, 0, 0.2566], ["I", "6c", 0, 0, 0.3282], ["I", "18f", 0.0163, 0.3998, 0.4344]], "relaxed_in": "r²SCAN+rVV10", "before_relaxation": {"source": "a calculated one from the Alexandria database", "space_group": "R-3", "cell": {"a": 7.407, "c": 33.388}, "sites": [["Cs", "3a", 0, 0, 0], ["Tl", "3b", 0, 0, 0.5], ["B", "6c", 0, 0, 0.2537], ["I", "6c", 0, 0, 0.3212], ["I", "18f", 0.0228, 0.405, 0.4351]]}}, "values": {"formation_energy_eV_per_atom": -0.479, "energy_above_hull_meV_per_atom": 40, "cohesive_energy_eV_per_atom": 2.76, "band_gap_eV": 3.25, "gap_is_direct": false, "least_direct_gap_eV": 3.37, "density_g_per_cm3": 4.86, "volume_Å3_per_atom": 39.11, "magnetic_order": "none", "formation_energy_with_spin_orbit_eV_per_atom": -0.452, "band_gap_with_spin_orbit_eV": 2.89, "least_direct_gap_with_spin_orbit_eV": 2.93, "dimensions_of_bonding": 3, "is_polar": false, "nearest_neighbours_Å": {"B–I": 2.24, "Tl–I": 3.49, "Cs–I": 3.92}, "neighbours": {"Cs": "12 I (6 at 3.92 and 6 at 4.16 Å) [CsI₁₂ cuboctahedron]", "Tl": "6 I at 3.49 Å [TlI₆ octahedron]", "B": "4 I (1 at 2.24 and 3 at 2.26 Å)", "I1": "1 B at 2.24 Å and 3 Cs at 4.16 Å", "I2": "1 B at 2.26 Å, 1 Tl at 3.49 Å (B–I–Tl 120°) and 1 Cs at 3.92 Å"}, "lowest_mixture_of_other_formulas": [{"formula": "Cs2B12I12", "space_group": "R-3", "share_of_atoms": 0.361, "formation_energy_eV_per_atom": -0.489, "structure_is_from": "the Materials Project"}, {"formula": "TlI3", "space_group": "Pnma", "share_of_atoms": 0.333, "formation_energy_eV_per_atom": -0.383, "structure_is_from": "the Materials Project"}, {"formula": "CsI4", "space_group": "P2_1/c", "share_of_atoms": 0.278, "formation_energy_eV_per_atom": -0.77, "structure_is_from": "the Materials Project"}, {"formula": "I2", "share_of_atoms": 0.028}], "energy_above_that_mixture_meV_per_atom": 40}, "notes_on_the_results": {"notes": ["DFT reaches this structure both by itself and after a learned potential has taken the relaxation's first steps. No distortion of lower symmetry was looked for, except any that an order of spins or orbitals brings, so the crystal may be unstable against one.", "Through its 6 I, Tl shares corners with 6 B. Through its 4 I, B shares corners with 3 Tl. That count leaves out Cs.", "The formation energy is relative to bcc Cs, hcp Tl, α-rhombohedral B and solid I₂.", "No moments survive from a start with parallel spins.", "The band gap is indirect, from a point near k = (0.11, 0.17, 0.44) to the zone-boundary point k = (0, 0, 1.5). The least direct gap lies at a point near k = (0.19, 0.31, 0.22). Here k is in the reciprocal axes of the conventional cell."], "on_the_method": {"known_error": "On compounds with a large volume per atom in our tests, it missed measured formation enthalpies by 0.06 eV per atom and volumes by 1.7% on average. Its competing phases and elements may have used any of our builds. Put on one zero, their energies agreed within 0.13 meV per atom in nine of ten, but about one magnetic run in fifty ended in another state."}}, "run_times": {"relaxation_and_ground_state": ["The learned potential PET-MAD, first guess at the structure, which DFT may not use (12 atoms): 17 s on 4 vCPUs (AMD EPYC).", "Our DFT code, r²SCAN+rVV10 single point, 3 runs (12 atoms): from 10 s (16 k-points) to 19 s (25 k-points, spin-polarised) on 4 vCPUs (Intel Xeon), summing to 47 s.", "Our DFT code, r²SCAN+rVV10 relaxation, 2 runs (12 atoms): 11 s (81 k-points, 2 steps) and 14 s (25 k-points, 7 steps) on 16 vCPUs (Intel Xeon).", "Our DFT code, r²SCAN+rVV10 relaxation, 2 runs (12 atoms, 16 k-points): 14 s (3 steps) and 23 s (5 steps) on 4 vCPUs (Intel Xeon).", "Our DFT code, r²SCAN+rVV10 single point with band energies, 2 runs (12 atoms, 25 k-points): 9 s (bands at 65 k-points) and 10 s (bands at 34 k-points) on 16 vCPUs.", "Our DFT code, r²SCAN+rVV10 single point with band energies (12 atoms, 25 k-points, bands at 15 k-points): 21 s on 4 vCPUs (Intel Xeon).", "Our DFT code, r²SCAN+rVV10+SOC single point with band energies, 2 runs (12 atoms, 16 k-points): 12 s (with a search for the band edges over many further k-points) and 14 s (bands at 11 k-points) on 16 vCPUs (Intel Xeon).", "Together these used 27 vCPU-minutes."]}}